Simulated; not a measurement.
{"formula": "C12H9AuCl3N3", "space_group": "P-1", "property": "electric field gradients and quadrupole couplings", "method": {"name": "r²SCAN+rVV10", "program": "dft", "known_error": "These runs use's own PAW data, which differ from the ground state's."}, "notes": ["The gradients are for atoms at rest. Vzz is the tensor's principal value of largest size. A coupling is the size of eQVzz/h, for the isotope's tabulated quadrupole moment Q (Stone, IAEA, INDC(NDS)-0833, 2021). A site's number counts its element's sites in the structure's order.", "Spin–orbit coupling is left out, which can move the gradients at and beside Au. In our tests it moved some heavy elements' by next to nothing, and Bi's in Bi₂Se₃ by over half.", "Our tests had no ²H, and no ¹⁴N in a molecule. Where water or a CH₃, NH₃ or NH₄ group turns, a measured coupling is an average, and can be far smaller."], "caution": "Some of these results are doubtful; see the notes after them.", "values": {"sites": {"Au": {"Vzz_1e21_V_per_m2": -17.6, "asymmetry": 0.05, "Vzz_axis": "towards a neighbouring C", "isotope": "197Au", "quadrupole_coupling_size_MHz": 232, "highest_NQR_line_MHz": 116}, "C1": {"Vzz_1e21_V_per_m2": 4.17, "asymmetry": 0.1}, "C2": {"Vzz_1e21_V_per_m2": 3.61, "asymmetry": 0.1}, "C3": {"Vzz_1e21_V_per_m2": 2.81, "asymmetry": 0.26}, "C4": {"Vzz_1e21_V_per_m2": 3.36, "asymmetry": 0.63}, "C5": {"Vzz_1e21_V_per_m2": -2.72, "asymmetry": 0.26}, "C6": {"Vzz_1e21_V_per_m2": -1.66, "asymmetry": 0.52}, "C7": {"Vzz_1e21_V_per_m2": -2.26, "asymmetry": 0.99}, "C8": {"Vzz_1e21_V_per_m2": -2.96, "asymmetry": 0.46}, "C9": {"Vzz_1e21_V_per_m2": -3.58, "asymmetry": 0.03}, "C10": {"Vzz_1e21_V_per_m2": 2.62, "asymmetry": 0.6}, "C11": {"Vzz_1e21_V_per_m2": 2.94, "asymmetry": 0.12}, "C12": {"Vzz_1e21_V_per_m2": 3.43, "asymmetry": 0.22}, "N1": {"Vzz_1e21_V_per_m2": -9.15, "asymmetry": 0.21, "isotope": "14N", "quadrupole_coupling_size_MHz": 4.52, "highest_NQR_line_MHz": 3.63}, "N2": {"Vzz_1e21_V_per_m2": -3.68, "asymmetry": 0.09, "isotope": "14N", "quadrupole_coupling_size_MHz": 1.82, "highest_NQR_line_MHz": 1.4}, "N3": {"Vzz_1e21_V_per_m2": -3.22, "asymmetry": 0.24, "isotope": "14N", "quadrupole_coupling_size_MHz": 1.59, "highest_NQR_line_MHz": 1.29}, "H1": {"Vzz_1e21_V_per_m2": 2.72, "asymmetry": 0.04, "isotope": "2H", "quadrupole_coupling_size_MHz": 0.188, "highest_NQR_line_MHz": 0.143}, "H2": {"Vzz_1e21_V_per_m2": 2.68, "asymmetry": 0.04, "isotope": "2H", "quadrupole_coupling_size_MHz": 0.185, "highest_NQR_line_MHz": 0.141}, "H3": {"Vzz_1e21_V_per_m2": 2.67, "asymmetry": 0.07, "isotope": "2H", "quadrupole_coupling_size_MHz": 0.185, "highest_NQR_line_MHz": 0.142}, "H4": {"Vzz_1e21_V_per_m2": 2.73, "asymmetry": 0.07, "isotope": "2H", "quadrupole_coupling_size_MHz": 0.189, "highest_NQR_line_MHz": 0.145}, "H5": {"Vzz_1e21_V_per_m2": 2.78, "asymmetry": 0.13, "isotope": "2H", "quadrupole_coupling_size_MHz": 0.192, "highest_NQR_line_MHz": 0.15}, "H6": {"Vzz_1e21_V_per_m2": 2.66, "asymmetry": 0.12, "isotope": "2H", "quadrupole_coupling_size_MHz": 0.184, "highest_NQR_line_MHz": 0.143}, "H7": {"Vzz_1e21_V_per_m2": 2.72, "asymmetry": 0.06, "isotope": "2H", "quadrupole_coupling_size_MHz": 0.188, "highest_NQR_line_MHz": 0.144}, "H8": {"Vzz_1e21_V_per_m2": 2.79, "asymmetry": 0.07, "isotope": "2H", "quadrupole_coupling_size_MHz": 0.193, "highest_NQR_line_MHz": 0.148}, "H9": {"Vzz_1e21_V_per_m2": 2.72, "asymmetry": 0.07, "isotope": "2H", "quadrupole_coupling_size_MHz": 0.188, "highest_NQR_line_MHz": 0.144}, "Cl1": {"Vzz_1e21_V_per_m2": 28.0, "asymmetry": 0.04, "isotope": "35Cl", "quadrupole_coupling_size_MHz": 55.3, "highest_NQR_line_MHz": 27.7}, "Cl2": {"Vzz_1e21_V_per_m2": 22.7, "asymmetry": 0.06, "isotope": "35Cl", "quadrupole_coupling_size_MHz": 44.9, "highest_NQR_line_MHz": 22.5}, "Cl3": {"Vzz_1e21_V_per_m2": 28.9, "asymmetry": 0.06, "isotope": "35Cl", "quadrupole_coupling_size_MHz": 57.0, "highest_NQR_line_MHz": 28.5}}}, "structure": {"cell": {"a": 7.762, "b": 9.791, "c": 9.793, "alpha": 112.44, "beta": 96.3, "gamma": 99.56}, "sites": [["Au", "2i", 0.1956, 0.1913, 0.1516], ["C", "2i", 0.0865, 0.7595, 0.3852], ["C", "2i", 0.1191, 0.7086, 0.4975], ["C", "2i", 0.1228, 0.6813, 0.2436], ["C", "2i", 0.1857, 0.5788, 0.4635], ["C", "2i", 0.1887, 0.5531, 0.2233], ["C", "2i", 0.2428, 0.3198, 0.0377], ["C", "2i", 0.2729, 0.5213, 0.9765], ["C", "2i", 0.3148, 0.4052, 0.8621], ["C", "2i", 0.3275, 0.1436, 0.8135], ["C", "2i", 0.3732, 0.3886, 0.7264], ["C", "2i", 0.3831, 0.1298, 0.6835], ["C", "2i", 0.4066, 0.2532, 0.6388], ["N", "2i", 0.2205, 0.5019, 0.3285], ["N", "2i", 0.2304, 0.4661, 0.0817], ["N", "2i", 0.2938, 0.2808, 0.903], ["H", "2i", 0.0322, 0.8591, 0.407], ["H", "2i", 0.0923, 0.7674, 0.6087], ["H", "2i", 0.1004, 0.7203, 0.1547], ["H", "2i", 0.2122, 0.5343, 0.5474], ["H", "2i", 0.2739, 0.6361, 0.991], ["H", "2i", 0.3076, 0.0553, 0.8547], ["H", "2i", 0.3958, 0.4863, 0.6987], ["H", "2i", 0.4109, 0.0225, 0.6148], ["H", "2i", 0.4515, 0.2384, 0.5342], ["Cl", "2i", 0.104, 0.8111, 0.8959], ["Cl", "2i", 0.1419, 0.0496, 0.2929], ["Cl", "2i", 0.5046, 0.8053, 0.8101]], "relaxed_in": "r²SCAN+rVV10", "starting_structure": "a measured one from the Crystallography Open Database"}, "ground_state": {"method": "r²SCAN+rVV10", "program": "dft", "energy_above_hull_meV_per_atom": 302, "magnetic_order": "none"}, "notes_on_the_results": {"notes": ["By Löwdin's projections in the DFT code, Au's d orbitals hold 9.19 electrons, and dxy + dx²−y² − (dxz + dyz)/2 − dz² is +0.37, with z along the axis of Vzz. These counts move charge from anions to cations, so they compare only between sites with like neighbours, and to about 0.03 electron. A positive imbalance makes Vzz more positive, but uneven p orbitals, which aren't counted, often outweigh it.", "The gradient at Au is less sure than the known error says. Those of linear gold(I) were 11 to 38% too small, and those of square-planar gold(III) up to 1.9 mm/s off, most of all where the measured one is near zero.", "Where the asymmetry is near 1, Vzz's sign and axis say little.", "The remaining notes are on the crystal's structure and ground state.", "Its volume ends 5% smaller than in the measured structure from which it began. The calculation leaves out thermal and zero-point expansion.", "In our tests on crystals of molecules, so narrow a gap in r²SCAN+rVV10 was typically 25 to 40% narrower than HSE06's."]}, "run_times": {"this_property": ["r²SCAN+rVV10 single point with electric field gradients (56 atoms, 80 k-points): 61 s on 4 vCPUs (Intel Xeon).", "r²SCAN+rVV10 single point (56 atoms, 80 k-points): 51 s on 16 vCPUs (AMD EPYC).", "Together these used 18 vCPU-minutes."]}}